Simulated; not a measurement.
{"series": "A free film of polar orthorhombic (Pca2₁) ZrO2 with (111) faces, 5 layers of cations thick, at its crystal's own lattice, with 3 × (H2O taken up) on each face of the cell", "what_changes": "what cancels the polarisation's bound charge", "about": "These values are gathered from the members' own records, and the series may have further members that aren't given here. A pair of members is compared in the methods that have both. The methods disagree on it if two put it in opposite orders, each by more than any stated margin, and it's otherwise too close to tell if one is within that margin. Signs are counted likewise. A percentage is null where the mean size is within the margin. Agreement between methods doesn't show that they're right.", "quantities": [{"quantity": "the film's energy over the compound's usual crystal, against free H2O at 0 K, in meV per cation", "methods_and_checks": [{"for": ["nothing"], "about": "Single points, in VASP unless another code is named, on r²SCAN+rVV10 structures that the learned potential PET-MAD searched, at 0 K with static nuclei. One-shot HSE06 is HSE06's energy and levels on r²SCAN+rVV10's orbitals, without self-consistency. r²SCAN+rVV10's adsorption energies of water, with no vibrations, against 10 heats measured on oxides' powders: 39% off on average (our mark is 25%), and 10 are too large in size; the changes between them are 59% off (mark 50%), and 26 of 33 go the right way. This missed our marks. r²SCAN+rVV10's adsorption energies of water and ammonia, with no vibrations, against 6 from thermal desorption off single faces of TiO2 and MgO: 24% off on average (our mark is 25%), and 5 are too large in size; the changes between them are 40% off (mark 50%), and 6 of 6 go the right way. This met our marks. r²SCAN+rVV10's surface energies with water, against 7 measured on powders: 62% off on average (our mark is 25%), and 0 are too large in size; the changes between them are 92% off (mark 50%), and 13 of 17 go the right way. This missed our marks. A search with twice the effort, from another seed, found a lower form, by over 0.02 J/m², in 3 of 34 films with an ending or moved ions that keep their phase. The largest gain was 0.09 J/m², or 8% of their mean surface energy. The records give the forms so found, but a film with no such start may have missed as much."}, {"for": ["1 × (H⁺ taken off on the polarisation's positive face and H⁺ added on its negative one)"], "about": "Single points, in VASP unless another code is named, on r²SCAN+rVV10 structures that the learned potential PET-MAD searched, at 0 K with static nuclei. One-shot HSE06 is HSE06's energy and levels on r²SCAN+rVV10's orbitals, without self-consistency. It hasn't been checked against measurements. A search with twice the effort, from another seed, found a lower form, by over 0.02 J/m², in 3 of 34 films with an ending or moved ions that keep their phase. The largest gain was 0.09 J/m², or 8% of their mean surface energy. The records give the forms so found, but a film with no such start may have missed as much."}], "members": [{"member": "nothing", "note": "Its faces have over 11 μC/cm² of uncancelled charge.", "r²SCAN+rVV10": 69.9, "r²SCAN": 60.0, "PBEsol": 51.2, "LDA": -14.8, "one-shot HSE06": 89.3}, {"member": "1 × (H⁺ taken off on the polarisation's positive face and H⁺ added on its negative one)", "r²SCAN+rVV10": 41.2, "r²SCAN": 39.4, "PBEsol": 29.0, "LDA": -43.7, "one-shot HSE06": 83.4}], "agreement": {"margin": 3.0, "all methods": {"on_each_member's_sign": {"agree": 0, "disagree": 2}, "on_each_pair's_order": {"agree": 1, "disagree": 0}}, "r²SCAN against r²SCAN+rVV10": {"on_each_member's_sign": {"agree": 2, "disagree": 0}, "on_each_pair's_order": {"agree": 1, "disagree": 0}, "mean_difference": -5.85, "mean_absolute_difference_as_percent_of_the_mean_size": 10.5, "mean_absolute_difference_in_changes_between_members_as_percent_of_their_mean_size": 28.2}, "PBEsol against r²SCAN+rVV10": {"on_each_member's_sign": {"agree": 2, "disagree": 0}, "on_each_pair's_order": {"agree": 1, "disagree": 0}, "mean_difference": -15.5, "mean_absolute_difference_as_percent_of_the_mean_size": 27.8, "mean_absolute_difference_in_changes_between_members_as_percent_of_their_mean_size": 22.6}, "LDA against r²SCAN+rVV10": {"on_each_member's_sign": {"agree": 0, "disagree": 2}, "on_each_pair's_order": {"agree": 1, "disagree": 0}, "mean_difference": -84.8, "mean_absolute_difference_as_percent_of_the_mean_size": 152.7, "mean_absolute_difference_in_changes_between_members_as_percent_of_their_mean_size": 0.7}, "one-shot HSE06 against r²SCAN+rVV10": {"on_each_member's_sign": {"agree": 2, "disagree": 0}, "on_each_pair's_order": {"agree": 1, "disagree": 0}, "mean_difference": 30.8, "mean_absolute_difference_as_percent_of_the_mean_size": 55.4, "mean_absolute_difference_in_changes_between_members_as_percent_of_their_mean_size": 79.4}}}, {"quantity": "the film's gap, in eV", "methods_and_checks": ["Single points, in VASP unless another code is named, on r²SCAN+rVV10 structures that the learned potential PET-MAD searched, at 0 K with static nuclei. One-shot HSE06 is HSE06's energy and levels on r²SCAN+rVV10's orbitals, without self-consistency. The crystals' ionisation energies in HSE06, one-shot or self-consistent, against 9 from photoemission on oxides and GaN: 7% off on average (our mark is 10%), and 3 are too large in size; the changes between them are 71% off (mark 50%), and 24 of 27 go the right way. This missed our marks. A search with twice the effort, from another seed, found a lower form, by over 0.02 J/m², in 3 of 34 films with an ending or moved ions that keep their phase. The largest gain was 0.09 J/m², or 8% of their mean surface energy. The records give the forms so found, but a film with no such start may have missed as much. With hydrogen on the faces, the levels depend on which of several nearly tied arrangements is lowest. In 33 of our first 94 watered films with several forms, those within 0.1 eV of each other differed by over 0.5 eV in the vacuum's step, and by up to 1.9 eV, or 30% of an ionisation energy. One-shot gaps are wider than self-consistent ones by 10% in TiO2, 32% in CeO2, and within 5% of them in our other compounds that had both."], "members": [{"member": "nothing", "note": "Its faces have over 11 μC/cm² of uncancelled charge.", "r²SCAN+rVV10": 3.59, "one-shot HSE06": 4.85}, {"member": "1 × (H⁺ taken off on the polarisation's positive face and H⁺ added on its negative one)", "r²SCAN+rVV10": 4.43, "one-shot HSE06": 5.66}], "agreement": {"margin": 0.05, "one-shot HSE06 against r²SCAN+rVV10": {"on_each_member's_sign": {"agree": 2, "disagree": 0}, "on_each_pair's_order": {"agree": 1, "disagree": 0}, "mean_difference": 1.25, "mean_absolute_difference_as_percent_of_the_mean_size": 31.0, "mean_absolute_difference_in_changes_between_members_as_percent_of_their_mean_size": 3.6}}}, {"quantity": "the vacuum's level beside the polarisation's negative face, over that beside its positive one, in eV", "methods_and_checks": ["Single points, in VASP unless another code is named, on r²SCAN+rVV10 structures that the learned potential PET-MAD searched, at 0 K with static nuclei. One-shot HSE06 is HSE06's energy and levels on r²SCAN+rVV10's orbitals, without self-consistency. It hasn't been checked against measurements. A search with twice the effort, from another seed, found a lower form, by over 0.02 J/m², in 3 of 34 films with an ending or moved ions that keep their phase. The largest gain was 0.09 J/m², or 8% of their mean surface energy. The records give the forms so found, but a film with no such start may have missed as much. With hydrogen on the faces, the levels depend on which of several nearly tied arrangements is lowest. In 33 of our first 94 watered films with several forms, those within 0.1 eV of each other differed by over 0.5 eV in the vacuum's step, and by up to 1.9 eV, or 30% of an ionisation energy."], "members": [{"member": "nothing", "note": "Its faces have over 11 μC/cm² of uncancelled charge.", "r²SCAN+rVV10": 1.73, "r²SCAN": 1.73, "PBEsol": 1.57, "LDA": 1.6}, {"member": "1 × (H⁺ taken off on the polarisation's positive face and H⁺ added on its negative one)", "r²SCAN+rVV10": 0.43, "r²SCAN": 0.43, "PBEsol": 0.43, "LDA": 0.46}], "agreement": {"margin": 0.05, "all methods": {"on_each_member's_sign": {"agree": 2, "disagree": 0}, "on_each_pair's_order": {"agree": 1, "disagree": 0}}, "r²SCAN against r²SCAN+rVV10": {"on_each_member's_sign": {"agree": 2, "disagree": 0}, "on_each_pair's_order": {"agree": 1, "disagree": 0}, "mean_difference": 0.0, "mean_absolute_difference_as_percent_of_the_mean_size": 0.0, "mean_absolute_difference_in_changes_between_members_as_percent_of_their_mean_size": 0.0}, "PBEsol against r²SCAN+rVV10": {"on_each_member's_sign": {"agree": 2, "disagree": 0}, "on_each_pair's_order": {"agree": 1, "disagree": 0}, "mean_difference": -0.08, "mean_absolute_difference_as_percent_of_the_mean_size": 7.4, "mean_absolute_difference_in_changes_between_members_as_percent_of_their_mean_size": 12.3}, "LDA against r²SCAN+rVV10": {"on_each_member's_sign": {"agree": 2, "disagree": 0}, "on_each_pair's_order": {"agree": 1, "disagree": 0}, "mean_difference": -0.05, "mean_absolute_difference_as_percent_of_the_mean_size": 7.4, "mean_absolute_difference_in_changes_between_members_as_percent_of_their_mean_size": 12.3}}}, {"quantity": "the polar shift in the film's middle, as a percentage of the crystal's", "methods_and_checks": ["Single points, in VASP unless another code is named, on r²SCAN+rVV10 structures that the learned potential PET-MAD searched, at 0 K with static nuclei. One-shot HSE06 is HSE06's energy and levels on r²SCAN+rVV10's orbitals, without self-consistency. It hasn't been checked against measurements. A search with twice the effort, from another seed, found a lower form, by over 0.02 J/m², in 3 of 34 films with an ending or moved ions that keep their phase. The largest gain was 0.09 J/m², or 8% of their mean surface energy. The records give the forms so found, but a film with no such start may have missed as much. With hydrogen on the faces, the levels depend on which of several nearly tied arrangements is lowest. In 33 of our first 94 watered films with several forms, those within 0.1 eV of each other differed by over 0.5 eV in the vacuum's step, and by up to 1.9 eV, or 30% of an ionisation energy."], "members": [{"member": "nothing", "note": "Its faces have over 11 μC/cm² of uncancelled charge.", "r²SCAN+rVV10": 68.0}, {"member": "1 × (H⁺ taken off on the polarisation's positive face and H⁺ added on its negative one)", "r²SCAN+rVV10": 106.0}]}]}